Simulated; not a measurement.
{"formula": "HfTiPt6", "space_group": "P4/mmm", "property": "relaxed structure and formation energy", "method": {"name": "r²SCAN", "program": "our DFT code", "known_error": "On alloys and other crystals with few anions or none in our tests, it missed measured formation enthalpies by 0.05 eV per atom and volumes by 1.5% on average. Its competing phases and elements may have used any of our builds. Put on one zero, their energies agreed within 0.13 meV per atom in nine of ten, but about one magnetic run in fifty ended in another state."}, "notes": ["A learned potential took the relaxation's first steps, and DFT finished it. No distortion of lower symmetry was looked for, except any that an order of spins or orbitals brings, so the crystal may be unstable against one.", "The values with spin–orbit coupling rest on a further run, with no atom moved. All the others leave it out. In our tests on six compounds, our DFT code and VASP differed by 0.01 eV per atom on average in the coupling's effect on the formation energy.", "The hull is built from a list of measured and predicted phases of these elements, in the same method. Most of those were relaxed by a learned potential and then loosely by DFT, which in a few left the potential's cell as it was.", "In our tests the cohesive energies of 22 transition metals missed by 0.4 eV per atom on average, and a compound carries its elements' errors in proportion.", "The states at the Fermi level are averaged over about 0.1 eV.", "A label such as Pt1 counts that element's sites, in the structure's order.", "The formation energy is relative to hcp Hf, ω-Ti (lower in r²SCAN than its usual form) and fcc Pt.", "Our list of phases has no other structure of this formula, so none was compared."], "values": {"formation_energy_eV_per_atom": -1.026, "energy_above_hull_meV_per_atom": 9, "cohesive_energy_eV_per_atom": 6.67, "band_gap_eV": 0.0, "states_at_fermi_level_per_eV_per_atom": 0.14, "unenhanced_sommerfeld_coefficient_mJ_per_K2_per_mol_of_atoms": 0.32, "density_g_per_cm3": 18.6, "volume_Å3_per_atom": 15.58, "magnetic_order": "none", "formation_energy_with_spin_orbit_eV_per_atom": -1.004, "band_gap_with_spin_orbit_eV": 0.0, "states_at_fermi_level_with_spin_orbit_per_eV_per_atom": 0.13, "dimensions_of_bonding": 3, "is_polar": false, "nearest_neighbours_Å": {"Pt–Pt": 2.77, "Ti–Pt": 2.77, "Hf–Pt": 2.8}, "neighbours": {"Hf": "12 Pt (4 at 2.80 and 8 at 2.84 Å) [cuboctahedron]", "Ti": "12 Pt (8 at 2.77 and 4 at 2.80 Å) [cuboctahedron]", "Pt1": "4 Hf at 2.80 Å and 8 Pt at 2.84 Å [cuboctahedron]", "Pt2": "8 Pt at 2.77 Å and 4 Ti at 2.80 Å [cuboctahedron]", "Pt3": "2 Ti at 2.77 Å, 8 Pt (2 at 2.77, 4 at 2.80 and 2 at 2.84 Å) and 2 Hf at 2.84 Å [cuboctahedron]"}, "shortest_distances_of_other_pairs_Å": {"Hf–Ti": 3.96, "Hf–Hf": 3.97, "Ti–Ti": 3.97}, "lowest_mixture_of_other_formulas": [{"formula": "HfPt3", "space_group": "P6_3/mmc", "share_of_atoms": 0.5, "formation_energy_eV_per_atom": -1.15, "structure_is_from": "the Materials Project"}, {"formula": "TiPt3", "space_group": "P-3m1", "share_of_atoms": 0.5, "formation_energy_eV_per_atom": -0.921, "structure_is_from": "the Materials Project"}], "energy_above_that_mixture_meV_per_atom": 9}, "structure": {"cell": {"a": 3.967, "c": 7.923}, "sites": [["Hf", "1a", 0, 0, 0], ["Ti", "1b", 0, 0, 0.5], ["Pt", "1c", 0.5, 0.5, 0], ["Pt", "1d", 0.5, 0.5, 0.5], ["Pt", "4i", 0, 0.5, 0.2561]], "relaxed_in": "r²SCAN", "before_relaxation": {"source": "a calculated one from the Alexandria database", "space_group": "P4/mmm", "cell": {"a": 3.993, "c": 7.974}, "sites": [["Hf", "1a", 0, 0, 0], ["Ti", "1b", 0, 0, 0.5], ["Pt", "1c", 0.5, 0.5, 0], ["Pt", "1d", 0.5, 0.5, 0.5], ["Pt", "4i", 0, 0.5, 0.256]]}}, "notes_on_the_results": {"notes": ["No lower state came from starting with parallel or opposed spins.", "Its electrons could fill whole bands, but these overlap the next by at least 0.77 eV."]}, "run_times": {"relaxation_and_ground_state": ["The learned potential PET-MAD, first guess at the structure, which DFT may not use (8 atoms): 12 s on 4 vCPUs (Intel Xeon).", "Our DFT code, r²SCAN single point, 10 runs: from 8 s (8 atoms, 64 k-points, spin-polarised) to 33 s (16 atoms, 150 k-points, spin-polarised, light settings) on 4 vCPUs (AMD EPYC), summing to 2.6 min.", "Our DFT code, r²SCAN single point, 2 runs (16 atoms, spin-polarised, light settings): 13 s (196 k-points) and 14 s (150 k-points) on 16 vCPUs (AMD EPYC).", "Our DFT code, r²SCAN relaxation (8 atoms, 294 k-points, 4 steps): 17 s on 4 vCPUs (AMD EPYC).", "Our DFT code, r²SCAN relaxation (8 atoms, 810 k-points, 4 steps): 7 s on 16 vCPUs (AMD EPYC).", "Our DFT code, r²SCAN single point with band energies (8 atoms, 384 k-points, bands at 178 k-points): 19 s on 4 vCPUs (AMD EPYC).", "Our DFT code, r²SCAN single point with density of states (8 atoms, 144 k-points, 1,152-point k-mesh for the density of states): 12 s on 4 vCPUs (AMD EPYC).", "Our DFT code, r²SCAN+SOC single point with density of states (8 atoms, 144 k-points, 1,152-point k-mesh for the density of states): 20 s on 16 vCPUs (AMD EPYC).", "Together these used 29 vCPU-minutes."]}}